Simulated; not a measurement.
{"formula": "CdS", "space_group": "F-43m", "property": "a dopant's or impurity's charge states, levels and formation energy", "of": {"defect": "As on Cd's site"}, "series": ["Guests on Cd's site in CdS (F-43m)", "As on Cd's site in different crystals"], "results": {"r²SCAN": {"method": {"name": "r²SCAN supercell at one k-point, searched from several starting structures in PBEsol, corrected for its size, and set against HSE06's band edges, with the energies of the states that are stable or nearly so from a larger supercell of 128 atoms", "program": "VASP 6.6.1 for the supercells and the alignment of the band edges, and our DFT code for the host's permittivities, gap in HSE06 and competing phases, with our own scripts for the search, the relaxations and the size correction", "known_error": "As it's run here, against 16 measured levels of s and p elements on a site (12 in Si or Ge), this method was 0.09 eV off on average, or 7% of the gap (34% at worst), where guessing mid-gap is 31% off. That passed our mark. It gave no value for 2 more. The tests of the method as it's run here weren't blind: the calculation, and our rules for which values count, were refined after results on those cases had been seen, though nothing was fitted to them. Formation energies were checked only for 8 interstitial 3d metals in Si, and were 0.43 eV (16%) from measured ones on average, and mostly too low.", "formation_energies": "They are VASP's, all raised by 0.04 eV, which is our DFT code's difference from it on single points at a charge of +1, each with its own elements. That is because VASP's PAW files here are lighter."}, "values": {"host_band_gap_in_HSE06_eV": 2.11, "stable_charges": [3, 2, 1, 0], "further_charges_may_be_stable": true, "transition_levels": [{"charges": "+3/+2", "above_valence_band_eV": 0.19, "below_conduction_band_eV": 1.91}, {"charges": "+2/+1", "above_valence_band_eV": 0.32, "below_conduction_band_eV": 1.78}, {"charges": "+1/0", "rests_on": "the carrier's orbital in the distorted cell without it, which avoids self-interaction", "above_valence_band_eV": 1.66, "below_conduction_band_eV": 0.45, "kind": "electron localised at the defect"}], "formation_energy_with_fermi_level_at_valence_band_top_eV": {"+3": -0.51, "+2": -0.32, "+1": 0.01, "0": 1.66}, "formation_energy_with_fermi_level_in_mid_gap_eV": 1.06, "growth_for_these_energies": {"favours_the_defect": "most", "chemical_potentials_from_elements_at_0_K_eV": {"As": 0.0, "Cd": -1.28}, "in_equilibrium_with": ["solid As₄S₄ from the Materials Project"]}, "unpaired_electrons": {"+3": 0, "+2": 1, "+1": 0, "0": 1}, "capture_of_a_carrier": {"charge_before": 0, "captures": "hole", "zero_phonon_line_eV": 1.66, "relaxation_energy_eV": 0.93, "mean_phonon_energy_meV": 17, "huang_rhys_factor": 56.0, "classical_barrier_to_nonradiative_capture_eV": 0.14, "emission_peak_if_radiative_eV": 0.73, "emission_width_at_300_K_eV": 0.53}}, "bader_charges": {"method": "Bader's partition of r²SCAN's density in our DFT code, on VASP's structures and spins, in units of e. They are usually much smaller than formal charges.", "by_the_cell's_charge": {"+3": {"guest": 1.2, "atom_that_it_replaces": 0.94, "nearest_neighbours": [{"element": "S", "count": 4, "mean_charge": -0.68, "in_the_perfect_crystal": -0.94}]}, "+2": {"guest": 0.98, "atom_that_it_replaces": 0.94, "nearest_neighbours": [{"element": "S", "count": 4, "mean_charge": -0.73, "in_the_perfect_crystal": -0.94}]}, "+1": {"guest": 0.92, "atom_that_it_replaces": 0.94, "nearest_neighbours": [{"element": "S", "count": 4, "mean_charge": -0.82, "in_the_perfect_crystal": -0.94}]}}}, "second_code": {"method": "Our DFT code repeated the stable states in r²SCAN as single points on VASP's structures and spins, with its own PAW files and its own energies of the elements. It then searched each for a lower electronic state, with the spin free and the atoms held. The structures, the band edges, any change in a larger supercell and any hydrogen-like estimate are taken from the first calculation, so those aren't checked. For a localised carrier only the closed shell at its structure was repeated, since its energy is taken from that.", "levels_above_valence_band": {"(+3/+2)": {"VASP_eV": 0.19, "dft_eV": 0.21, "difference_as_percent_of_the_gap": 0.9}, "(+2/+1)": {"VASP_eV": 0.32, "dft_eV": 0.33, "difference_as_percent_of_the_gap": 0.3}, "(+1/0)": {"VASP_eV": 1.66, "dft_eV": 1.66, "difference_as_percent_of_the_gap": 0.0}}, "formation_energy_from_the_elements_in_mid_gap": {"VASP_eV": 2.31, "dft_eV": 2.34, "difference_as_percent": 1.6}, "search_by_charge": {"+3": "It found no state more than 0.05 eV lower.", "+2": "It found no state more than 0.05 eV lower.", "+1": "It found no state more than 0.05 eV lower."}}, "g0w0": {"method": "Our DFT code ran G₀W₀ from r²SCAN, without spin–orbit coupling, on the host's own cell, with a k-mesh of 4×4×4, and on the defect's closed shells, with the supercell's 54 sites and one k-point. A closed shell's quasiparticle gives the level with the atoms held, and our own code corrects that for the cell's size, taking its charge as a point. VASP's energy of the relaxation that follows is added where an electron leaves, and subtracted where one arrives. A level that takes several electrons at once is the mean of its steps. These levels weren't converged in the cell's size or checked against measurements, and a d or f level can depend strongly on the functional from which G₀W₀ starts.", "host's_gap_eV": 2.37, "levels": {"(+3/+2)": {"r²SCAN's_level_as_percent_of_HSE06's_gap": 9, "G₀W₀'s_level_above_its_valence_band_eV": 0.47, "as_percent_of_its_gap": 20, "steps": [{"from_charge": 3, "to_charge": 2, "G₀W₀'s_level_with_the_atoms_held_eV": 1.16, "r²SCAN's_relaxation_energy_eV": 0.76, "change_in_a_larger_supercell_eV": 0.07}]}, "(+2/+1)": {"r²SCAN's_level_as_percent_of_HSE06's_gap": 15, "G₀W₀'s_level_above_its_valence_band_eV": 0.47, "as_percent_of_its_gap": 20, "steps": [{"from_charge": 1, "to_charge": 2, "G₀W₀'s_level_with_the_atoms_held_eV": -0.02, "r²SCAN's_relaxation_energy_eV": 0.43, "change_in_a_larger_supercell_eV": 0.06}]}}}}, "HSE06": {"method": {"name": "HSE06 supercell at one k-point, with the atoms relaxed from where r²SCAN left them after a search in PBEsol, and corrected for its size, with r²SCAN's changes of energy in a larger supercell of 128 atoms", "program": "Our DFT code, after the semilocal runs in VASP 6.6.1, with our own scripts for the search, the relaxations and the size correction", "known_error": "As it's run here, against 18 measured levels of s and p elements on a site (13 in Si or Ge), this method was 0.08 eV off on average, or 9% of the gap (36% at worst), and mostly too high, where guessing mid-gap is 32% off. That passed our mark. The tests of the method as it's run here weren't blind: the calculation, and our rules for which values count, were refined after results on those cases had been seen, though nothing was fitted to them."}, "values": {"host_band_gap_eV": 2.11, "stable_charges": [3, 1, 0], "further_charges_may_be_stable": true, "transition_levels": [{"charges": "+3/+1", "above_valence_band_eV": 0.39, "below_conduction_band_eV": 1.71}, {"charges": "+1/0", "above_valence_band_eV": 1.93, "below_conduction_band_eV": 0.18}]}}, "DD-RSH-CAM": {"method": {"name": "DD-RSH-CAM supercell at one k-point, with the atoms relaxed from where r²SCAN left them after a search in PBEsol, and corrected for its size, with r²SCAN's changes of energy in a larger supercell of 128 atoms", "program": "Our DFT code, after the semilocal runs in VASP 6.6.1, with our own scripts for the search, the relaxations and the size correction", "known_error": "As it's run here, against 16 measured levels of s and p elements on a site (13 in Si or Ge), this method was 0.10 eV off on average, or 10% of the gap (42% at worst), and mostly too high, where guessing mid-gap is 31% off. That passed our mark. It gave no value for 2 more. The tests of the method as it's run here weren't blind: the calculation, and our rules for which values count, were refined after results on those cases had been seen, though nothing was fitted to them."}, "values": {"host_band_gap_eV": 2.68, "stable_charges": [3, 1, 0], "further_charges_may_be_stable": true, "transition_levels": [{"charges": "+3/+1", "above_valence_band_eV": 0.83, "below_conduction_band_eV": 1.85}, {"charges": "+1/0", "above_valence_band_eV": 2.3, "below_conduction_band_eV": 0.38}]}}}, "agreement": "The functionals r²SCAN, HSE06 and DD-RSH-CAM agree that this defect can turn positive (a donor level), but not on its charges: in r²SCAN it is stable at a charge of +3, +2, +1 and 0; in HSE06 and DD-RSH-CAM at +3, +1 and 0. A level counts here however deep it is, and needn't dope the crystal. Further charges may be stable in each. Of the levels that can be compared, (+3/+1) differs most: HSE06 and DD-RSH-CAM put it 18% and 31% of the way up their gaps, and differ by 13% of the gap. These results aren't independent: the hybrids start from r²SCAN's structures and spins, or from each other's, and try no other charge, and r²SCAN takes HSE06's band edges.", "formation_energy_from_the_elements_in_mid_gap": {"about": "The guest comes from its element at 0 K, and any atom that it replaces returns to its own, so no compound limits their chemical potentials. The Fermi level is in the middle of HSE06's gap, and each method has its own lowest charge there. The elements have r²SCAN's structures and magnetic orders in each method, but for weak moments and moves worth under 0.05 eV, and any change that r²SCAN found in a larger supercell is added in each. Unless it's noted otherwise, the r²SCAN and rev-vdW-DF2 values are VASP's, shifted by our DFT code's difference from it on single points in r²SCAN. The HSE06 value comes from the same code and supercells as its levels, with no dispersion forces. The rev-vdW-DF2 value comes from single points in VASP on r²SCAN's structures and spins, at each charge within 0.5 eV of the lowest in r²SCAN. HSE06's and rev-vdW-DF2's formation energies haven't been checked against measurements.", "r²SCAN": {"program": "VASP, shifted towards our DFT code", "charge": 1, "energy_eV": 2.34}, "HSE06": {"program": "our DFT code", "charge": 1, "energy_eV": 2.37, "by_charge_with_fermi_level_at_valence_band_top_eV": {"+3": 0.53, "+1": 1.31, "0": 3.24}}, "rev-vdW-DF2": {"program": "VASP, shifted towards our DFT code", "charge": 1, "energy_eV": 1.75}, "agreement": {"on_the_sign": "they agree", "spread_eV": 0.62, "spread_as_percent_of_the_mean_size": 29}}, "explaining_quantities": {"about": "These are for the first supercell, and the charges that came out stable, except those whose energy is only an estimate. Each functional relaxes from the last one's structure, and stops once it's predicted to gain under 8 meV more (16 in r²SCAN, after its first step), so distances may be a few hundredths of an Å off its own minimum, or still the last one's. One k-point can split bonds that should be equal, by as much as 6% for a soft centre in a narrow gap, and so a splitting of that size doesn't show a real distortion. A guest's move off its site may be false too. Orbitals are Kohn–Sham ones at the supercell's one k-point, which misses the band edges, and count from that functional's own valence-band top with no correction for the cell's charge, so they aren't transition levels. The nearest atoms needn't all be bonded.", "host_band_edges_on_r²SCAN's_structure_with_the_mean_potentials_aligned": {"r²SCAN": {"valence_band_top_eV": 0.0, "conduction_band_bottom_eV": 1.53}, "HSE06": {"valence_band_top_eV": -0.39, "conduction_band_bottom_eV": 1.72}}, "host_static_permittivity_in_r²SCAN_principal_values": [9.1, 9.1, 9.1], "r²SCAN": {"moments_and_shares": "within VASP's atomic spheres", "nearest_atoms_of_the_replaced_atom_Å": {"S": [2.54, 2.54, 2.55, 2.55]}, "by_charge": {"+3": {"nearest_atoms_Å": {"S": [2.21, 2.21, 2.22, 2.22]}, "guest_off_its_site_Å": 0.0, "largest_move_of_a_host_atom_Å": 0.33, "the_cell's_moment_μB": 0, "highest_filled_orbital": {"eV": -0.17, "percent_on_the_guest": 0}, "lowest_empty_orbital": {"eV": 1.02, "percent_on_the_guest": 24}}, "+2": {"no_atom_moved_in_this_functional": true, "nearest_atoms_Å": {"S": [2.34, 2.36, 2.43, 2.43]}, "guest_off_its_site_Å": 0.05, "largest_move_of_a_host_atom_Å": 0.23, "the_cell's_moment_μB": 1, "moment_on_the_guest_μB": 0.1, "highest_filled_orbital": {"eV": -0.01, "percent_on_the_guest": 19}, "lowest_empty_orbital": {"eV": 0.55, "percent_on_the_guest": 20}}, "+1": {"no_atom_moved_in_this_functional": true, "nearest_atoms_Å": {"S": [2.42, 2.43, 2.57, 2.57]}, "guest_off_its_site_Å": 0.1, "largest_move_of_a_host_atom_Å": 0.2, "the_cell's_moment_μB": 0, "highest_filled_orbital": {"eV": 0.12, "percent_on_the_guest": 16}, "lowest_empty_orbital": {"eV": 2.37, "percent_on_the_guest": 18}}, "0": {"nearest_atoms_Å": {"S": [2.45, 2.51, 2.54, 3.04]}, "guest_off_its_site_Å": 0.71, "largest_move_of_a_host_atom_Å": 0.2, "percent_of_the_trapped_carrier_on_the_guest": 51}}}, "HSE06": {"moments_and_shares": "Hirshfeld's and Voronoi's, in our DFT code", "nearest_atoms_of_the_replaced_atom_Å": {"S": [2.54, 2.54, 2.55, 2.55]}, "by_charge": {"+3": {"nearest_atoms_Å": {"S": [2.22, 2.22, 2.22, 2.22]}, "guest_off_its_site_Å": 0.02, "largest_move_of_a_host_atom_Å": 0.34, "the_cell's_moment_μB": 0, "highest_filled_orbital": {"eV": -0.2, "percent_on_the_guest": 0}, "lowest_empty_orbital": {"eV": 1.84, "percent_on_the_guest": 16}}, "+1": {"nearest_atoms_Å": {"S": [2.39, 2.41, 2.55, 2.55]}, "guest_off_its_site_Å": 0.1, "largest_move_of_a_host_atom_Å": 0.23, "the_cell's_moment_μB": 0, "highest_filled_orbital": {"eV": 0.34, "percent_on_the_guest": 13}, "lowest_empty_orbital": {"eV": 3.0, "percent_on_the_guest": 9}}, "0": {"nearest_atoms_Å": {"S": [2.44, 2.51, 2.53, 3.07]}, "guest_off_its_site_Å": 0.7, "largest_move_of_a_host_atom_Å": 0.17, "the_cell's_moment_μB": 1, "moment_on_the_guest_μB": 0.63, "highest_filled_orbital": {"eV": 1.08, "percent_on_the_guest": 48}, "lowest_empty_orbital": {"eV": 2.83, "percent_on_the_guest": 51}}}}, "DD-RSH-CAM": {"moments_and_shares": "Hirshfeld's and Voronoi's, in our DFT code", "nearest_atoms_of_the_replaced_atom_Å": {"S": [2.54, 2.54, 2.55, 2.55]}, "by_charge": {"+3": {"nearest_atoms_Å": {"S": [2.2, 2.2, 2.2, 2.2]}, "guest_off_its_site_Å": 0.02, "largest_move_of_a_host_atom_Å": 0.35, "the_cell's_moment_μB": 0, "highest_filled_orbital": {"eV": -0.22, "percent_on_the_guest": 0}, "lowest_empty_orbital": {"eV": 2.56, "percent_on_the_guest": 15}}, "+1": {"nearest_atoms_Å": {"S": [2.37, 2.39, 2.53, 2.54]}, "guest_off_its_site_Å": 0.11, "largest_move_of_a_host_atom_Å": 0.25, "the_cell's_moment_μB": 0, "highest_filled_orbital": {"eV": 0.51, "percent_on_the_guest": 14}, "lowest_empty_orbital": {"eV": 3.62, "percent_on_the_guest": 8}}, "0": {"nearest_atoms_Å": {"S": [2.43, 2.49, 2.52, 3.06]}, "guest_off_its_site_Å": 0.71, "largest_move_of_a_host_atom_Å": 0.19, "the_cell's_moment_μB": 1, "moment_on_the_guest_μB": 0.64, "highest_filled_orbital": {"eV": 1.16, "percent_on_the_guest": 47}, "lowest_empty_orbital": {"eV": 3.47, "percent_on_the_guest": 50}}}}}, "structure": {"host": {"relaxed_in": "r²SCAN", "relaxed_by": "our DFT code", "cell": {"a": 5.878}, "sites": [["Cd", "4a", 0, 0, 0], ["S", "4c", 0.25, 0.25, 0.25]], "starting_structure": "a measured one from the Crystallography Open Database"}, "defect_in_r²SCAN": {"supercell_vectors_Å": [[-8.816, 0.0, 8.816], [0.0, 8.816, 8.816], [-8.816, 8.816, 0.0]], "the_16_nearest_atoms_from_the_guest_by_charge_Å": {"+3": [["S", 1.28, 1.27, 1.28], ["S", -1.28, 1.27, -1.28], ["S", 1.28, -1.29, -1.28], ["S", -1.28, -1.29, 1.28], ["Cd", 0.09, -2.98, 2.98], ["Cd", 2.99, -2.99, 0.09], ["Cd", 2.99, -0.08, 2.99], ["Cd", -0.1, -2.99, -2.99], ["Cd", -2.99, -0.08, -3.0], ["Cd", -3.0, -2.99, -0.1], ["Cd", -3.0, 3.01, 0.1], ["Cd", 3.0, 0.12, -3.01], ["Cd", 3.0, 3.01, -0.11], ["Cd", -0.1, 3.01, 3.01], ["Cd", -3.01, 0.12, 3.01], ["Cd", 0.1, 3.02, -3.02]], "+2": [["S", -1.34, 1.38, -1.34], ["S", 1.34, 1.4, 1.34], ["S", 1.42, -1.36, -1.43], ["S", -1.43, -1.36, 1.42], ["Cd", 0.03, -2.93, 2.97], ["Cd", 2.97, -2.93, 0.03], ["Cd", 2.95, -0.03, 2.95], ["Cd", -0.04, -2.94, -2.98], ["Cd", -2.99, -2.94, -0.05], ["Cd", -2.96, -0.04, -2.97], ["Cd", 2.99, 0.1, -3.0], ["Cd", -3.0, 0.1, 2.99], ["Cd", -2.98, 3.01, 0.09], ["Cd", 2.98, 3.02, -0.09], ["Cd", -0.09, 3.02, 2.98], ["Cd", 0.09, 3.02, -2.99]], "+1": [["S", -1.36, 1.47, -1.36], ["S", 1.35, 1.51, 1.34], ["S", 1.51, -1.37, -1.56], ["S", -1.57, -1.37, 1.51], ["Cd", -0.04, -2.87, 2.94], ["Cd", 2.95, -2.87, -0.04], ["Cd", 2.92, 0.07, 2.91], ["Cd", -0.01, -2.87, -3.0], ["Cd", -3.0, -2.88, -0.02], ["Cd", -2.94, 0.04, -2.95], ["Cd", -2.96, 3.03, 0.06], ["Cd", -0.08, 3.05, 2.94], ["Cd", 2.94, 3.05, -0.08], ["Cd", 2.98, 0.13, -3.02], ["Cd", -3.02, 0.13, 2.98], ["Cd", 0.06, 3.03, -2.97]], "0": [["S", 1.1, 1.9, 1.09], ["S", 1.22, -1.05, -1.92], ["S", -1.96, -1.07, 1.21], ["S", -1.74, 1.81, -1.71], ["Cd", 2.61, -2.51, -0.36], ["Cd", -0.4, -2.51, 2.61], ["Cd", 2.59, 0.44, 2.59], ["Cd", -0.36, -2.48, -3.34], ["Cd", -3.37, -2.49, -0.37], ["S", 1.08, -3.93, 1.1], ["Cd", -0.42, 3.4, 2.55], ["Cd", 2.56, 3.41, -0.43], ["Cd", 2.6, 0.52, -3.38], ["Cd", -3.39, 0.51, 2.59], ["S", 1.08, -1.02, 4.04], ["S", 4.05, -1.02, 1.1]]}}}, "notes": {"on all the methods": ["Charges from +3 to +1 were calculated, and 0 only with a trapped electron, in a supercell of 54 atoms whose images lie 12.5 Å apart. There, at one mean-value k-point, away from Γ, VASP relaxed 25 defect structures with PBEsol, and then, with r²SCAN, the best at each charge that the defect held. A relaxation stops, often at its first step in the second functional, once it is predicted to gain under 4 meV more in the first or 8 meV in the second (16 after its first step), and that gain is counted. One that runs out of steps may have up to 50 meV left. The size correction (after Kumagai and Oba) uses a static permittivity of 9.1. Of the structures in PBEsol, 12 began from random distortions, at charges of +3, +2 and +1. Where PBEsol left other forms near the best there, the lowest few were relaxed in r²SCAN too. Last, two in PBEsol began from the best structure of a nearby charge. That stage found no clearly lower state that is counted.", "Only the nearest neighbours are listed, so longer bonds may be left out.", "Every value leaves out spin–orbit coupling, which in r²SCAN narrows the host's gap by 0.02 eV (1%).", "The host was relaxed with its symmetry kept. On a coarser k-mesh that both codes took, VASP's gap with the supercell's PAW files differs from our DFT code's in HSE06 by −0.006 eV (−0.3%), and in DD-RSH-CAM by +0.008 eV (+0.3%).", "DD-RSH-CAM's share of exact exchange comes from the electronic permittivity in r²SCAN, and wasn't made self-consistent. Fitted to the screening in the random-phase approximation on r²SCAN's bands, its inverse range is 1.23 Å⁻¹.", "The search can still miss a lower structure. In 91 settled defects of a random sample, twelve further random starting structures at each charge that they held lowered the least energy at some Fermi level by over 0.1 eV in 11, in r²SCAN's first supercell. The median of those falls was 0.4 eV (17% of the gap), and the largest 1.9 eV. Counting unstable charges too, 27 of 424 states fell by over 0.1 eV. This record's values include no such further random structures.", "To scale any error here, 0.1 eV is 4.7% of this crystal's gap in HSE06. The tests and other runs of ours that the methods' notes cite mostly used earlier builds of the programs."], "on r²SCAN": ["Aligned by the mean electrostatic potential, HSE06's valence-band top lies 0.39 eV below r²SCAN's, and its conduction-band bottom 0.19 eV above r²SCAN's, whose gap is 1.53 eV with the supercell's settings. Unless it is said below, a deep level stays put while those edges move, so its depth changes by that edge's shift.", "With r²SCAN, VASP also relaxed the states that are stable or nearly so in a larger supercell, of 128 atoms whose images lie 16.6 Å apart, and corrected them likewise. That changed their energies by −0.07 eV at +3, 0.00 eV at +2, +0.06 eV at +1 and +0.07 eV at 0 with the electron trapped. The results include those changes, while the structures and the relaxation that follows a capture are the first cell's. Any other charge takes the change of the nearest one that was repeated without a trapped carrier. Counting from the valence-band top, the first cell alone gave (+3/+2) at 0.13 eV; (+2/+1) at 0.26 eV; (+1/0) at 1.65 eV.", "At the level (+1/0) the electron is localised on a single As (one with 4 S neighbours). Its energy is taken from the orbital that it fills, in the distorted cell with that orbital empty, since r²SCAN would spread it out, and moves with the conduction-band bottom from r²SCAN to HSE06. It isn't known whether the defect can turn negative, since no starting structure put a second electron into the first one's distortion.", "At a charge of +3, it has 4 S at 2.22 Å, where Cd had 4 S at 2.55 Å. At a charge of +2, with one unpaired electron and 88% of the atoms' spin on four S and one As, it has 4 S at 2.34 to 2.43 Å, where Cd had 4 S at 2.55 Å. At a charge of +1, it has 4 S at 2.42 to 2.57 Å, where Cd had 4 S at 2.55 Å. At a charge of 0 the defect has the localised electron. 51% of its orbital is on one As, with 20% on one S nearby. The As's 4 bonds to S, of 2.42 to 2.57 Å, change by between −0.06 and +0.62 Å. The As moves 0.57 Å relative to those neighbours. A bond breaks between one As and one S, which part from 2.42 to 3.04 Å.", "At a charge of 0 the defect can capture a hole from the valence-band top, which frees 1.66 eV. The atoms then move, by 6.2 amu^½ Å in mass-weighted distance, and give 0.93 eV to phonons, so the emission peaks at 0.73 eV. Of that relaxation, 0.12 eV is the correction for the cell's size, mostly for the ions' polarisation beyond it. The motion and its forces are only those within the cell. By the forces that set off that motion, the phonons' mean energy is 17 meV, and so the Huang–Rhys factor is 56. That makes the band 0.29 eV wide at half its height in the cold, and 0.53 eV at 300 K. The two states' parabolas cross 0.14 eV up, which is the classical barrier to capture without light. Any error in HSE06's gap passes into these energies. Stiff modes rule the phonons' mean energy, so the Huang–Rhys factor is a lower bound. In our tests of an earlier version of this method in GaN, emission peaks were 0.15 to 0.9 eV too low, or 4 to 26% of its gap.", "No run was made at a negative charge, since the search stops where PBEsol shows no level of the defect's own for more electrons, so such a state isn't ruled out. That near the valence-band top, and at so high a charge, (+3/+2) may not lie in the gap at all, given the error of the correction for the cell's size.", "With the Fermi level less than 0.17 eV above the valence-band top its energy is below zero, so it would form until it had pushed the Fermi level back.", "The size correction reaches 1.7 eV in the first supercell, so the energy at a charge of +3 is less sure. The level (+3/+2) lies inside r²SCAN's own valence band, and would leave the gap if it moved with that edge to HSE06's. The level (+2/+1) lies inside r²SCAN's own valence band, and would leave the gap if it moved with that edge to HSE06's. The charge +2 is stable by only 0.06 eV, which is within this method's error, so it may not be stable at all.", "The chemical potentials rest on energies at 0 K in r²SCAN, by our DFT code, of the elements, the host and any competing phases, each relaxed within its symmetry and searched for lower magnetic states in small cells. Those phases were picked from lists of known and predicted crystals by earlier calculations and learned potentials' estimates, so one may have been missed. Unmeasured cells that seem to be only the host with a little of the guest weren't counted.", "The formation energy depends only on the difference between the two chemical potentials, and other pairs may give the same.", "The potentials depend on a compound that is made of molecules, and is counted as a solid at 0 K. If it's a gas in a real growth, the defect's cost could differ by an eV or more."], "on HSE06": ["Our DFT code then relaxed the perfect cell and four of the defect's structures in HSE06, on the same lattice. The perfect cell's atoms hardly moved. The valence-band top is the perfect cell's highest level, moved by HSE06's step from its k-point to the true top, and the gap of 2.1 eV is HSE06's by our DFT code.", "At each structure's end our DFT code searched for a lower electronic state, with the net spin free. The atoms were held in that search, so it can miss a state that is lower only once they have moved. For the states that count it found none more than 0.03 eV lower.", "With r²SCAN, VASP also relaxed the states that are stable or nearly so in a larger supercell, of 128 atoms whose images lie 16.6 Å apart, and corrected them likewise. That changed their energies by −0.07 eV at +3, 0.00 eV at +2, +0.06 eV at +1 and +0.07 eV at 0. HSE06 wasn't run in that cell, and its energies at those charges are given the same changes. Any other charge takes the change of the nearest one that was repeated without a trapped carrier. Where its own electron is spread and not trapped, that state takes the change of the one without it.", "As the Fermi level rises through the gap, the defect's charge goes from +3 to +1, then 0. (+3/+1) lies 0.39 eV above the valence-band top and 1.71 eV below the conduction-band bottom. It takes more than one electron at once, but there the charge +2 lies 0.01 eV higher, so near that a negative U isn't shown. (+1/0) lies 1.93 eV above the valence-band top and 0.18 eV below the conduction-band bottom. No negative state was found to be stable in the gap (but no starting structure put a second electron into the first one's distortion).", "Counting from the valence-band top, the study from r²SCAN's energies, in the same gap, has (+3/+2) at 0.19 eV; (+2/+1) at 0.32 eV; (+1/0) at 1.66 eV. That study's energy at a charge of 0 isn't plain r²SCAN's, whose self-interaction tends to spread a carrier. The trapped electron's energy is taken from its orbital, as calculated in the same structure without that carrier.", "At a charge of +3, it has 4 S at 2.22 Å, where Cd had 4 S at 2.55 Å. At a charge of +1, it has 4 S at 2.39 to 2.55 Å, where Cd had 4 S at 2.55 Å. At a charge of 0, with one unpaired electron and 63% of the atoms' spin on one As, it has 3 S at 2.44 to 2.53 Å, where Cd had 4 S at 2.55 Å (of which 1 S is now 3.07 Å away), and lies 0.7 Å off the site.", "The defect's own relaxation in HSE06 gained 0.01 eV at +3, 0.02 eV at +2, 0.01 eV at +1 and 0.01 eV at 0. With self-interaction taken out, the study in r²SCAN traps an electron 0.45 eV from the conduction-band bottom, at a charge of 0. Methods can differ by half an eV or more on such a carrier, even on one structure.", "The following capture's numbers are only for information, and aren't settled, since one of its two states isn't counted as stable. At a charge of +3 the defect can capture an electron from the conduction-band bottom, which frees 1.70 eV. The atoms then move, by 3.6 amu^½ Å in mass-weighted distance, and give 0.76 eV to phonons, so the emission peaks at 0.94 eV. Of that relaxation, 0.07 eV is the correction for the cell's size, mostly for the ions' polarisation beyond it. The motion and its forces are only those within the cell. By the forces that set off that motion, the phonons' mean energy is 35 meV, and so the Huang–Rhys factor is 22. That makes the band 0.38 eV wide at half its height in the cold, and 0.50 eV at 300 K. The two states' parabolas cross 0.29 eV up, which is the classical barrier to capture without light. Any error in HSE06's gap passes into these energies. This capture is at the level (+3/+2), 0.40 eV above the valence-band top and 1.70 eV below the conduction-band bottom. That isn't among the levels above, since the state at a charge of +2 misses being stable by 0.01 eV where it comes nearest. In that state, with one unpaired electron and 82% of the atoms' spin on four S and one As, it has 4 S at 2.31 to 2.40 Å, where Cd had 4 S at 2.55 Å.", "No run was made at a negative charge, since the search stops where PBEsol shows no level of the defect's own for more electrons, so such a state isn't ruled out."], "on DD-RSH-CAM": ["Our DFT code then relaxed the perfect cell and four of the defect's structures in DD-RSH-CAM, on the same lattice. The perfect cell's atoms hardly moved. The valence-band top is the perfect cell's highest level, moved by DD-RSH-CAM's step from its k-point to the true top, and the gap of 2.7 eV is DD-RSH-CAM's by our DFT code. DD-RSH-CAM's share of exact exchange falls from 100% at short range to 18% at long range, which is the inverse of the crystal's electronic permittivity, and is half way between at 0.4 Å.", "At each structure's end our DFT code searched for a lower electronic state, with the net spin free. The atoms were held in that search, so it can miss a state that is lower only once they have moved. For the states that count it found none more than 0.03 eV lower.", "With r²SCAN, VASP also relaxed the states that are stable or nearly so in a larger supercell, of 128 atoms whose images lie 16.6 Å apart, and corrected them likewise. That changed their energies by −0.07 eV at +3, 0.00 eV at +2, +0.06 eV at +1 and +0.07 eV at 0. DD-RSH-CAM wasn't run in that cell, and its energies at those charges are given the same changes. Any other charge takes the change of the nearest one that was repeated without a trapped carrier. Where its own electron is spread and not trapped, that state takes the change of the one without it.", "As the Fermi level rises through the gap, the defect's charge goes from +3 to +1, then 0. (+3/+1) lies 0.83 eV above the valence-band top and 1.85 eV below the conduction-band bottom. It takes more than one electron at once, but there the charge +2 lies 0.02 eV higher, so near that a negative U isn't shown. (+1/0) lies 2.30 eV above the valence-band top and 0.38 eV below the conduction-band bottom. No negative state was found to be stable in the gap (but no starting structure put a second electron into the first one's distortion).", "Counting from the valence-band top, the study from r²SCAN's energies, in HSE06's gap of 2.1 eV, has (+3/+2) at 0.19 eV; (+2/+1) at 0.32 eV; (+1/0) at 1.66 eV. That puts (+3/+2) 1.91 eV, (+2/+1) 1.78 eV and (+1/0) 0.45 eV below HSE06's conduction-band bottom. That study's energy at a charge of 0 isn't plain r²SCAN's, whose self-interaction tends to spread a carrier. The trapped electron's energy is taken from its orbital, as calculated in the same structure without that carrier.", "At a charge of +3, it has 4 S at 2.20 Å, where Cd had 4 S at 2.55 Å. At a charge of +1, it has 4 S at 2.37 to 2.54 Å, where Cd had 4 S at 2.55 Å. At a charge of 0, with one unpaired electron and 63% of the atoms' spin on one As, it has 3 S at 2.43 to 2.52 Å, where Cd had 4 S at 2.55 Å (of which 1 S is now 3.06 Å away), and lies 0.7 Å off the site.", "The defect's own relaxation in DD-RSH-CAM gained 0.02 eV at +3, 0.03 eV at +2, 0.02 eV at +1 and 0.01 eV at 0. With self-interaction taken out, the study in r²SCAN traps an electron 0.45 eV from the conduction-band bottom, at a charge of 0. Methods can differ by half an eV or more on such a carrier, even on one structure.", "The following capture's numbers are only for information, and aren't settled, since one of its two states isn't counted as stable. At a charge of +3 the defect can capture an electron from the conduction-band bottom, which frees 1.83 eV. The atoms then move, by 3.5 amu^½ Å in mass-weighted distance, and give 0.80 eV to phonons, so the emission peaks at 1.02 eV. Of that relaxation, 0.08 eV is the correction for the cell's size, mostly for the ions' polarisation beyond it. The motion and its forces are only those within the cell. By the forces that set off that motion, the phonons' mean energy is 35 meV, and so the Huang–Rhys factor is 23. That makes the band 0.40 eV wide at half its height in the cold, and 0.51 eV at 300 K. The two states' parabolas cross 0.33 eV up, which is the classical barrier to capture without light. Any error in DD-RSH-CAM's gap passes into these energies. This capture is at the level (+3/+2), 0.85 eV above the valence-band top and 1.83 eV below the conduction-band bottom. That isn't among the levels above, since the state at a charge of +2 misses being stable by 0.02 eV where it comes nearest. In that state, with one unpaired electron and 82% of the atoms' spin on four S and one As, it has 4 S at 2.29 to 2.38 Å, where Cd had 4 S at 2.55 Å.", "No run was made at a negative charge, since the search stops where PBEsol shows no level of the defect's own for more electrons, so such a state isn't ruled out."]}, "run_times": ["HSE06 single point, with a search for lower states, in our DFT code, 2 runs (54 atoms): 143 to 237 s each on 8 vCPUs (AMD EPYC).", "HSE06 relaxation, with a search for lower states, in our DFT code, 5 runs (54 atoms): 67 to 684 s each on 8 vCPUs (AMD EPYC).", "HSE06 band edges of the host in our DFT code (2 atoms): 5 s on 16 vCPUs (AMD EPYC).", "DD-RSH-CAM single point, with a search for lower states, in our DFT code, 2 runs (54 atoms): 201 to 299 s each on 8 vCPUs (AMD EPYC).", "DD-RSH-CAM relaxation, with a search for lower states, in our DFT code, 5 runs (54 atoms): 152 to 910 s each on 8 vCPUs (AMD EPYC).", "DD-RSH-CAM band edges of the host in our DFT code (2 atoms): 7 s on 16 vCPUs (AMD EPYC).", "HSE06 single point of a reference in our DFT code, 2 runs (2 atoms): 17 to 28 s each on 8 vCPUs (AMD EPYC).", "r²SCAN single point, with a search for lower states, in our DFT code, 5 runs (54 atoms): 43 to 142 s each on 8 vCPUs (AMD EPYC, Intel Xeon).", "r²SCAN single point of a reference in our DFT code, 2 runs (2 atoms): 5 s each on 8 vCPUs (AMD EPYC).", "G₀W₀ of the host in our DFT code (2 atoms): 7 s on 16 vCPUs (AMD EPYC).", "G₀W₀ of a doped supercell in our DFT code, 2 runs (54 atoms): 188 to 283 s each on 16 vCPUs (AMD EPYC)."]}